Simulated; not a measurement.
{"material": "amorphous SiO₂/largely crystalline HfO₂ with an oxide layer of 50% Gd and 50% La, at 10.9×10¹⁴ cations/cm²", "family": "thinner and thicker dipole layers between amorphous silica and largely crystalline hafnia", "design": {"dopant": "Gd", "codopant": "La", "share": 50, "cations": 12}, "added_cations_1e14_per_cm2": {"Gd": 5.44, "La": 5.44}, "method": "Learned potentials made this structure. NEP89 quenched the two films, and PET-MAD relaxed them, and then, with every mass set to 25 u, melted the middle of the stack at 5000 K, held it at 3200 K for 4.5 ps, cooled it to 1400 K in 9 ps and then to 100 K, and relaxed it. r²SCAN in VASP at 420 eV (PAW, Γ point, dipole correction) then relaxed it for up to 12 steps, towards 0.12 eV/Å. Atoms tagged 0 stayed where the potentials put them, and those tagged 2 moved as one body. A threshold shift is the vacuum step of a blank, which is the same stack with a layer of HfO₂, less this stack's. The learned potential is poor for open 4f shells, so it melted Y in place of Gd, and only the DFT relaxation tells the two apart. There Gd is trivalent, with its 4f electrons held in the core, so their levels are left out of the gap. Our DFT code has no PAW file of Eu, Gd or Yb with 4f in the core, so VASP calculated these cells. The undoped ones are our DFT code's. The blank's layer has as many cations as this one. What HSE06 adds to the blank is taken from a blank with eight. No cell was tested for whether bonds still join the silica to the hafnia.", "check_against_measurements": "At this dose the method failed its check. With La, Al and Y, mean shifts from the blank were 0.37 V off, where predicting no shift gives 0.29, though the three came out in the measured order. From the stack with no layer, which wasn't the check's zero, they were 0.20 V off. The measured values were interpolated or scaled from other doses, and the other elements and quantities are unchecked at this one. Measured with Gd alone, in other stacks: about −0.35 V from a cap of unknown dose, though +0.11 V without the gate's silicon overlayer (Caraveo-Frescas et al., Applied Physics Letters, 2012). Measured with La alone, in other stacks: −55 mV for each 10¹⁴/cm² (Suarez-Segovia et al., IEEE Electron Device Letters), and −0.35 V from a cap of unknown dose (Sato et al., VLSI Symposium 2008).", "limits": "There is no silicon channel, gate metal or fixed charge, and the layer was put at the interface by hand. The potentials have no explicit long-range electrostatics. PET-MAD's energies favour large dipoles more than r²SCAN's do, so it probably exaggerates differences between layers. The slab's free faces can set its gap. The melt's height is fixed by an assumed volume for each oxide, which the added thickness mostly repeats.", "note": "This is one small glass. Its step scatters from glass to glass by 0.6 to 1.2 V, depending on the layer, so only the mean of many is a prediction. A state's shares are of its weight inside VASP's PAW spheres, and another division would give other shares.", "zero_of_the_shifts": "The blank only adds HfO₂ to HfO₂, which should shift nothing, yet its vacuum step lies 0.41 ± 0.05 V from that of the stack with no layer, for an unknown cause. So the zero of these shifts is unsure by about that much, and those from the blank were mostly more negative than the measured ones.", "threshold_shift_of_all_cells_V": {"mean": -0.717, "standard_error": 0.077, "cells": 127, "mean_from_the_stack_with_no_layer": -0.307}, "r2SCAN": {"vacuum_step_hafnia_less_silica_eV": -1.258, "slab_gap_eV": 3.682, "highest_filled_state_shares": {"Si": 0.0, "O": 0.88, "Hf": 0.01, "Gd": 0.05, "La": 0.06}, "lowest_empty_state_shares": {"Si": 0.01, "O": 0.19, "Hf": 0.03, "Gd": 0.22, "La": 0.54}, "threshold_shift_V": -0.888, "largest_force_left_eV_per_angstrom": 0.206, "dopants": {"Gd": {"effective_coordination_number": 5.13, "oxygen_bond_angstrom": 2.278, "share_of_its_oxygens_on_Si": 0.58, "share_of_its_oxygens_on_Hf": 0.27}, "La": {"effective_coordination_number": 4.96, "oxygen_bond_angstrom": 2.414, "share_of_its_oxygens_on_Si": 0.42, "share_of_its_oxygens_on_Hf": 0.38}}, "Si_O_Si_bridges": 39, "oxygens_on_one_Si": 18, "O_O_bonds": 0}, "structure_from_the_learned_potentials": {"cell_angstrom": [10.5, 10.5, 30.0], "elements": "Si O O Si O O Si O O O O O O O O O O O Si Si O Si O O O O Si Si O O Si O O Si Si O Si O Si Si O O O O Si Si O O O O O O O Si Si O O O Si Si Si O O Si O O O Si O O O Si O Hf Hf O Hf O O O Hf O O Hf O O O O O O Hf Hf Hf O O O O Hf O Hf Hf O O Hf Hf O O Hf O Hf Hf O Hf O Hf O Hf O O O O O Hf O O Hf O O O Hf O O O O O O O O O O O Hf O Hf O O O O O Gd O La O O O O Gd Gd O O O Gd La O O La O La Gd O O La La Gd", "tags": "110110010111001001101111011001000100010100000111100100100011011010001010111222122112212221121211222211121221122221121111221122121121211221221112111111111111111111111111111111", "positions_angstrom": [[2.38, 8.503, 14.635], [3.64, 6.873, 9.439], [6.627, 9.704, 5.174], [9.04, 0.272, 10.228], [6.734, 5.571, 12.576], [6.718, 4.893, 7.367], [4.509, 2.993, 8.081], [5.924, 2.834, 8.817], [7.6, 8.615, 7.465], [10.096, 9.518, 10.195], [7.907, 3.313, 12.45], [6.093, 7.874, 9.621], [5.556, 5.339, 5.03], [1.045, 4.351, 5.691], [1.996, 9.233, 9.92], [8.348, 3.036, 8.031], [1.243, 9.675, 5.304], [7.211, 4.518, 10.122], [9.723, 6.248, 10.05], [0.204, 8.68, 6.081], [4.272, 8.165, 11.646], [4.551, 8.098, 10.059], [1.601, 8.91, 13.251], [0.534, 7.091, 9.587], [4.457, 6.346, 7.15], [9.394, 7.166, 14.481], [4.302, 2.632, 12.714], [7.862, 9.688, 6.25], [9.864, 2.401, 5.994], [9.873, 4.654, 9.584], [4.021, 10.445, 8.19], [7.293, 3.114, 5.582], [2.915, 6.08, 5.057], [0.075, 3.138, 9.443], [3.371, 5.82, 8.213], [4.822, 3.277, 6.501], [7.117, 3.914, 8.611], [7.768, 9.975, 9.554], [1.555, 5.878, 5.946], [6.755, 4.188, 11.699], [3.652, 4.265, 8.63], [3.831, 10.454, 5.07], [1.917, 5.953, 7.528], [3.85, 1.557, 8.28], [6.113, 4.17, 6.029], [1.298, 2.733, 12.191], [5.276, 3.471, 11.71], [9.623, 6.382, 11.662], [4.328, 9.723, 9.607], [1.891, 1.73, 5.923], [5.171, 9.845, 7.208], [1.199, 3.1, 10.603], [8.015, 0.734, 6.739], [0.844, 2.901, 6.427], [9.795, 3.39, 16.13], [9.223, 9.119, 5.572], [2.683, 10.059, 7.355], [0.941, 3.118, 8.041], [0.675, 8.683, 9.261], [7.507, 8.415, 9.052], [2.395, 0.167, 5.868], [2.793, 3.273, 12.635], [2.629, 9.582, 18.952], [8.362, 2.306, 6.56], [4.841, 2.78, 14.235], [4.749, 7.971, 5.151], [0.517, 7.113, 5.689], [4.431, 6.442, 5.536], [8.507, 7.17, 9.424], [0.293, 8.938, 7.688], [9.701, 1.698, 9.692], [5.069, 9.499, 5.609], [7.963, 9.105, 19.217], [6.575, 2.145, 20.873], [9.138, 0.333, 19.585], [3.825, 9.137, 23.15], [4.942, 7.389, 23.439], [6.307, 0.386, 24.912], [6.097, 7.607, 17.178], [3.824, 5.642, 23.151], [4.94, 0.388, 23.437], [7.962, 5.604, 19.255], [7.707, 0.388, 21.04], [7.606, 9.131, 24.54], [3.825, 2.14, 23.149], [10.474, 7.411, 21.272], [9.075, 5.635, 23.151], [6.352, 2.132, 22.953], [8.75, 0.382, 24.962], [5.184, 2.084, 19.369], [9.165, 7.395, 19.532], [2.357, 9.136, 24.544], [1.264, 5.702, 20.869], [3.501, 3.89, 24.963], [2.403, 7.278, 20.398], [5.196, 3.897, 21.284], [8.75, 3.88, 24.961], [4.94, 3.89, 23.437], [8.755, 7.384, 24.968], [7.602, 2.131, 24.538], [3.947, 0.432, 19.772], [8.952, 3.766, 17.5], [4.233, 1.015, 12.554], [2.354, 2.138, 24.539], [3.983, 3.781, 19.467], [1.058, 3.888, 24.913], [9.077, 9.131, 23.15], [1.393, 9.114, 20.724], [2.463, 4.043, 20.76], [10.194, 7.383, 23.442], [10.19, 3.883, 23.438], [1.106, 9.127, 22.96], [7.605, 5.632, 24.54], [10.48, 0.372, 21.248], [6.574, 9.094, 20.83], [3.506, 7.39, 24.97], [1.318, 2.113, 20.824], [7.743, 3.862, 21.047], [5.278, 9.43, 19.298], [5.216, 0.409, 21.375], [6.353, 9.13, 22.956], [6.313, 7.384, 24.913], [7.476, 2.012, 17.115], [2.661, 2.0, 19.203], [6.308, 3.886, 24.911], [2.354, 5.638, 24.543], [10.489, 9.153, 19.276], [1.102, 2.132, 22.955], [0.026, 5.603, 19.292], [9.196, 3.878, 19.615], [6.353, 5.633, 22.955], [8.992, 0.503, 17.506], [1.103, 5.632, 22.957], [3.38, 1.44, 16.307], [6.44, 0.553, 16.239], [3.501, 0.389, 24.962], [9.074, 2.131, 23.147], [7.761, 7.367, 21.028], [1.063, 7.383, 24.918], [1.059, 0.388, 24.912], [5.359, 5.452, 19.164], [6.541, 5.658, 20.842], [5.253, 7.381, 21.192], [10.191, 0.382, 23.438], [7.859, 2.131, 19.189], [8.675, 0.368, 11.783], [1.102, 1.134, 12.434], [0.631, 2.554, 16.248], [2.493, 0.354, 21.187], [4.704, 0.617, 14.917], [8.568, 2.539, 15.402], [0.384, 6.692, 16.2], [0.083, 3.454, 12.996], [8.962, 10.134, 14.437], [6.066, 3.442, 17.081], [9.97, 4.774, 15.336], [6.821, 5.604, 17.264], [9.216, 1.627, 13.405], [1.533, 9.0, 15.936], [3.213, 4.65, 17.87], [2.511, 6.873, 14.718], [4.12, 3.729, 16.117], [4.184, 7.546, 18.657], [9.071, 7.267, 17.445], [10.467, 3.851, 21.284], [9.757, 8.761, 12.852], [10.447, 2.092, 19.335], [4.795, 6.691, 13.695], [2.794, 10.003, 11.737], [5.245, 5.526, 15.465], [3.921, 9.067, 14.495], [7.906, 9.124, 16.486], [1.414, 0.663, 17.241], [9.046, 5.163, 13.317]]}, "structure_after_r2SCAN": {"cell_angstrom": [10.5, 10.5, 30.0], "elements": "Si O O Si O O Si O O O O O O O O O O O Si Si O Si O O O O Si Si O O Si O O Si Si O Si O Si Si O O O O Si Si O O O O O O O Si Si O O O Si Si Si O O Si O O O Si O O O Si O Hf Hf O Hf O O O Hf O O Hf O O O O O O Hf Hf Hf O O O O Hf O Hf Hf O O Hf Hf O O Hf O Hf Hf O Hf O Hf O Hf O O O O O Hf O O Hf O O O Hf O O O O O O O O O O O Hf O Hf O O O O O Gd O La O O O O Gd Gd O O O Gd La O O La O La Gd O O La La Gd", "tags": "110110010111001001101111011001000100010100000111100100100011011010001010111222122112212221121211222211121221122221121111221122121121211221221112111111111111111111111111111111", "positions_angstrom": [[2.496, 8.553, 14.59], [3.648, 6.885, 9.426], [6.627, 9.704, 5.174], [9.064, 0.268, 10.228], [6.818, 5.657, 12.54], [6.718, 4.893, 7.367], [4.509, 2.993, 8.081], [5.922, 2.842, 8.828], [7.6, 8.615, 7.465], [10.137, 9.531, 10.194], [7.956, 3.366, 12.394], [6.121, 7.852, 9.597], [5.556, 5.339, 5.03], [1.045, 4.351, 5.691], [2.041, 9.281, 9.882], [8.348, 3.036, 8.031], [1.243, 9.675, 5.304], [7.249, 4.575, 10.086], [9.781, 6.265, 10.052], [0.204, 8.68, 6.081], [4.327, 8.171, 11.621], [4.582, 8.098, 10.029], [1.648, 8.914, 13.234], [0.588, 7.107, 9.579], [4.457, 6.346, 7.15], [9.342, 7.236, 14.493], [4.388, 2.717, 12.646], [7.862, 9.688, 6.25], [9.864, 2.401, 5.994], [9.92, 4.667, 9.607], [4.021, 10.445, 8.19], [7.293, 3.114, 5.582], [2.915, 6.08, 5.057], [0.106, 3.148, 9.452], [3.371, 5.82, 8.213], [4.822, 3.277, 6.501], [7.117, 3.914, 8.611], [7.802, 9.968, 9.543], [1.555, 5.878, 5.946], [6.822, 4.273, 11.665], [3.652, 4.265, 8.63], [3.831, 10.454, 5.07], [1.917, 5.953, 7.528], [3.85, 1.557, 8.28], [6.113, 4.17, 6.029], [1.394, 2.789, 12.149], [5.322, 3.608, 11.656], [9.7, 6.418, 11.665], [4.376, 9.725, 9.598], [1.891, 1.73, 5.923], [5.171, 9.845, 7.208], [1.288, 3.092, 10.554], [8.015, 0.734, 6.739], [0.844, 2.901, 6.427], [10.081, 3.543, 16.007], [9.223, 9.119, 5.572], [2.683, 10.059, 7.355], [0.941, 3.118, 8.041], [0.714, 8.699, 9.256], [7.539, 8.406, 9.049], [2.395, 0.167, 5.868], [2.874, 3.335, 12.595], [2.804, 9.794, 18.815], [8.362, 2.306, 6.56], [4.946, 2.862, 14.163], [4.749, 7.971, 5.151], [0.517, 7.113, 5.689], [4.431, 6.442, 5.536], [8.557, 7.184, 9.434], [0.293, 8.938, 7.688], [9.715, 1.717, 9.724], [5.069, 9.499, 5.609], [8.148, 9.336, 19.092], [6.738, 2.379, 20.686], [9.305, 0.572, 19.451], [3.992, 9.375, 22.947], [5.109, 7.626, 23.236], [6.474, 0.624, 24.708], [6.235, 7.836, 17.007], [3.99, 5.88, 22.948], [5.107, 0.625, 23.233], [8.165, 5.817, 19.145], [7.859, 0.631, 20.87], [7.772, 9.369, 24.337], [3.992, 2.378, 22.946], [10.637, 7.633, 21.092], [9.242, 5.872, 22.948], [6.518, 2.37, 22.75], [8.917, 0.619, 24.758], [5.342, 2.336, 19.207], [9.317, 7.622, 19.409], [2.524, 9.374, 24.34], [1.424, 5.938, 20.679], [3.668, 4.127, 24.76], [2.554, 7.508, 20.221], [5.36, 4.144, 21.109], [8.916, 4.118, 24.757], [5.106, 4.128, 23.234], [8.921, 7.621, 24.764], [7.769, 2.369, 24.334], [4.118, 0.675, 19.588], [9.235, 3.961, 17.365], [4.346, 1.108, 12.445], [2.521, 2.376, 24.336], [4.134, 4.019, 19.36], [1.225, 4.126, 24.71], [9.243, 9.369, 22.947], [1.566, 9.348, 20.547], [2.615, 4.288, 20.632], [10.361, 7.621, 23.239], [10.357, 4.121, 23.234], [1.272, 9.364, 22.756], [7.772, 5.87, 24.337], [10.647, 0.594, 21.077], [6.729, 9.331, 20.649], [3.673, 7.628, 24.766], [1.492, 2.351, 20.652], [7.901, 4.075, 20.884], [5.455, 9.685, 19.12], [5.371, 0.648, 21.184], [6.52, 9.367, 22.752], [6.48, 7.621, 24.71], [7.708, 2.228, 16.962], [2.841, 2.263, 19.083], [6.475, 4.124, 24.708], [2.521, 5.876, 24.34], [10.666, 9.393, 19.104], [1.268, 2.369, 22.752], [0.224, 5.847, 19.079], [9.367, 4.1, 19.462], [6.519, 5.871, 22.752], [9.198, 0.736, 17.379], [1.269, 5.87, 22.754], [3.583, 1.465, 16.314], [6.697, 0.764, 16.1], [3.667, 0.627, 24.758], [9.241, 2.368, 22.944], [7.912, 7.601, 20.871], [1.23, 7.62, 24.715], [1.226, 0.626, 24.709], [5.551, 5.677, 19.0], [6.719, 5.882, 20.669], [5.421, 7.624, 21.002], [10.357, 0.62, 23.234], [8.039, 2.365, 19.034], [8.679, 0.325, 11.783], [1.183, 1.193, 12.421], [0.844, 2.596, 16.081], [2.656, 0.589, 21.001], [4.884, 0.695, 14.86], [8.774, 2.827, 15.252], [0.555, 6.795, 16.265], [0.179, 3.528, 12.917], [9.156, 10.235, 14.429], [6.281, 3.604, 16.953], [10.406, 4.912, 15.24], [6.995, 5.817, 17.106], [9.327, 1.692, 13.315], [1.678, 9.052, 15.914], [3.358, 4.911, 17.787], [2.663, 6.937, 14.734], [4.269, 3.842, 16.066], [4.353, 7.766, 18.509], [9.181, 7.441, 17.357], [10.627, 4.111, 21.095], [9.807, 8.764, 12.844], [10.615, 2.312, 19.204], [4.919, 6.764, 13.617], [2.865, 10.052, 11.736], [5.399, 5.632, 15.393], [3.996, 9.182, 14.364], [8.111, 9.315, 16.379], [1.539, 0.719, 17.13], [9.153, 5.199, 13.345]]}, "run_times": ["melt and quench of 2 cells with the learned potential PET-MAD, 64 runs (174 atoms): 2,532 to 4,941 s each on 4 vCPUs (AMD EPYC, Intel Xeon).", "r²SCAN relaxation in VASP, 127 runs (174 atoms): 2,236 to 8,205 s each on 16 vCPUs (AMD EPYC, Intel Xeon).", "HSE06 single point in VASP, 4 runs (174 atoms): 1,864 to 2,504 s each on 16 vCPUs (AMD EPYC, Intel Xeon)."]}